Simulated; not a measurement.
{"formula": "Pb2CuUSe5", "space_group": "Cmc2_1", "property": "orbital make-up of the electronic states", "method": {"name": "r²SCAN+rVV10, with Löwdin's projections of the states", "program": "our DFT code", "known_error": "In our tests on 61 crystals, our DFT code and VASP agreed within 0.05 eV on a centre and 1 point on a share nine times in ten, but another choice of orbitals often changes a share by 10 to 60% of itself, and typically moves a centre by 0.1 eV, or by 0.3 for an early metal's d and 0.7 for a metal's p."}, "notes": ["Our DFT code projects the states on free atoms' orbitals, made orthogonal by Löwdin's method, and our own script averages over energy, so counts and shares are approximate.", "A shell's centre is the mean energy of the middle 80% of its filled states, over all its element's atoms, and its marks are the means around their 10% and 90% points. Its count includes its share of the bonds, so a formally empty shell has one too.", "Energies are from the valence-band top, and states are counted down to −12 eV, or −17 for Pb 6s, Pb 6p, U 6d and Se 4p. A shell may have gaps between its marks, so its centre is a mean and needn't be a level. Weight in a distant band can pull a mark far out, and the centre too.", "In reality the 5f states of U are much changed by spin–orbit coupling and by correlation, which are left out, so their figures are only a rough guide.", "The shares of the highest filled and the lowest empty state are means over any states that are degenerate with them. Those within 0.3 eV can differ, since a flatter band nearby can outweigh that state.", "The rest of the states lies in shells that aren't named, such as most elements' outer s, or in no orbital, as between the atoms. Most metals' empty p shells aren't projected on, so their neighbours' counts and shares take in part of that weight.", "The d shell of U is wide enough to take in part of the neighbours' states, so its weight in the filled states can be too high.", "These states are calculated without spin–orbit coupling, which would split Pb 6p and Se 4p.", "The remaining notes are on the crystal's structure and ground state.", "A partly filled 5f shell has several states in r²SCAN, and a calculation can end in one that is up to 0.1 eV per atom above the lowest, with another gap and another ranking of the magnetic orders.", "The ground state's moments on uranium are the spins alone, without the orbital moments that spin–orbit coupling brings. The real moments on uranium, and their order, may be quite different, or they may vanish.", "r²SCAN puts the filled 5f levels of uranium too high and the empty ones too low, so the real gap may be much wider than r²SCAN's.", "r²SCAN+rVV10 can choose the wrong magnetic order, or give one to a crystal that really has none."], "caution": "The crystal's structure or ground state is in some doubt; see the notes after the results.", "values": {"filled_shells": {"Pb 6s": {"electrons_per_atom": 1.9, "centre_eV": -7.59, "lower_mark_eV": -9.5, "upper_mark_eV": -2.1}, "Pb 6p": {"electrons_per_atom": 1.6, "centre_eV": null, "lower_mark_eV": null, "upper_mark_eV": -1.2}, "Cu 3d": {"electrons_per_atom": 9.7, "centre_eV": -2.0, "lower_mark_eV": -3.4, "upper_mark_eV": -0.7}, "U 6d": {"electrons_per_atom": 2.7, "centre_eV": null, "lower_mark_eV": null, "upper_mark_eV": -1.5}, "U 5f": {"electrons_per_atom": 2.8, "centre_eV": -1.23, "lower_mark_eV": -2.7, "upper_mark_eV": -0.6}, "Se 4p": {"electrons_per_atom": 4.5, "centre_eV": -2.65, "lower_mark_eV": -4.6, "upper_mark_eV": -0.9}}, "shares_within_0.3_eV_of_the_valence_band_top_percent": {"Se 4p": 48, "Cu 3d": 31, "U 5f": 12, "U 6d": 3, "Pb 6p": 2, "Pb 6s": 1, "the rest": 3}, "shares_within_0.3_eV_of_the_conduction_band_bottom_percent": {"U 5f": 78, "Se 4p": 13, "U 6d": 3, "Cu 3d": 2, "Pb 6p": 2, "the rest": 2}, "shares_of_the_highest_filled_state_percent": {"Se 4p": 52, "Cu 3d": 25, "U 5f": 16, "Pb 6p": 2, "U 6d": 2, "Pb 6s": 1, "the rest": 2}, "shares_of_the_lowest_empty_state_percent": {"U 5f": 75, "U 6d": 10, "Se 4p": 9, "Cu 3d": 3, "Pb 6p": 1, "the rest": 2}}, "structure": {"cell": {"a": 4.122, "b": 17.957, "c": 12.727}, "sites": [["Pb", "4a", 0, 0.1028, 0], ["Pb", "4a", 0, 0.1024, 0.3589], ["Cu", "4a", 0, 0.4262, 0.1501], ["U", "4a", 0, 0.2067, 0.7247], ["Se", "4a", 0, 0.0561, 0.75], ["Se", "4a", 0, 0.2783, 0.3712], ["Se", "4a", 0, 0.3011, 0.081], ["Se", "4a", 0, 0.3599, 0.6992], ["Se", "4a", 0, 0.4923, 0.9859]], "relaxed_in": "r²SCAN+rVV10", "starting_structure": "a calculated one from the Alexandria database"}, "ground_state": {"method": "r²SCAN+rVV10", "program": "our DFT code", "energy_above_hull_meV_per_atom": 22, "magnetic_order": "antiferromagnetic"}, "notes_on_the_results": {"notes": ["Part of Pb 6p lies far down, among the s bands, which pull its lower mark down to −12.1 eV, and can pull its centre too, which comes out at −3.93 eV, so neither is given as a value.", "Part of U 6d lies far down, among the s bands, which pull its lower mark down to −12.9 eV, and can pull its centre too, which comes out at −4.57 eV, so neither is given as a value.", "The remaining notes are on the crystal's structure and ground state.", "The ground state's band edges weren't searched for again with spin–orbit coupling, so its gap with that may be too wide."]}, "run_times": {"this_property": ["Our DFT code, r²SCAN+rVV10 single point with density of states (36 atoms, 48 k-points, 245-point k-mesh for the density of states, spin-polarised): 24 min on 16 vCPUs (Intel Xeon)."]}}